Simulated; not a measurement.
{"formula": "RbOH·H2O", "space_group": "Cmc2_1", "property": "point defect", "of": {"defect": "F on O's site", "site": ["O", "4a", 0, 0.1592, 0.4905]}, "method": {"name": "HSE06 supercell at one k-point, with the atoms held where r²SCAN left them after a search in PBEsol, and corrected for its size", "program": "VASP 6.6.1, with our DFT code for the band gap and the permittivities, and pydefect 0.10.1 for the correction"}, "notes": ["Charges from +1 to −1 were calculated, in a supercell of 72 atoms whose images lie 10.3 Å apart. There, at one mean-value k-point, away from Γ, VASP relaxed twelve defect structures with PBEsol, and then, with r²SCAN, the best at each charge that the defect held. A relaxation stops, often at its first step in the second functional, once it is predicted to gain under 4 meV more in the first or 8 meV in the second, and that gain is counted. One that runs out of steps may have up to 50 meV left. The size correction (after Kumagai and Oba) uses a static permittivity of 5.1 to 8.0 by axis. Of two sites it is on the one that is lowest at a charge of +1, by 0.11 eV in PBEsol. Its other charges were started only there, and on another site its levels may differ.", "Only the nearest neighbours are listed, so longer bonds may be left out.", "The remaining notes are on the crystal's structure and ground state.", "The gap in r²SCAN is typically 20 to 30% too narrow, by our tests."], "caution": "Some of these results are doubtful; see the notes after them.", "values": {"host_band_gap_eV": 6.14, "stable_charges": [1, -1], "transition_levels": [{"charges": "+1/-1", "above_valence_band_eV": 4.21, "below_conduction_band_eV": 1.93}]}, "structure": {"cell": {"a": 4.225, "b": 10.909, "c": 5.973}, "sites": [["Rb", "4a", 0, 0.1526, 0], ["O", "4a", 0, 0.1592, 0.4905], ["O", "4a", 0, 0.4666, 0.1015], ["H", "4a", 0, 0.4892, 0.2582], ["H", "8b", 0.1914, 0.1088, 0.5355]], "relaxed_in": "r²SCAN", "starting_structure": "a calculated one from the Materials Project"}, "ground_state": {"method": "r²SCAN", "program": "our DFT code", "energy_above_hull_meV_per_atom": 0, "magnetic_order": "none"}, "notes_on_the_results": {"notes": ["VASP then ran HSE06 on three of the defect's structures and on the perfect cell, with the atoms held. Those are the states that were stable in r²SCAN or might become so, and the hybrid hasn't tested any other charge. The valence-band top is the perfect cell's highest level, moved by r²SCAN's step from its k-point to the true top, and the gap of 6.1 eV is HSE06's by our DFT code.", "As the Fermi level rises through the gap, the defect's charge goes from +1 to −1. (+1/−1) lies 4.21 eV above the valence-band top and 1.93 eV below the conduction-band bottom. It takes more than one electron at once (negative U), and there the charge 0 lies 1.78 eV higher by a hydrogen-like estimate.", "Counting from the valence-band top, the study from r²SCAN's energies, in the same gap, has (+1/−1) at 3.99 eV.", "At a charge of +1, it has 2 H at 1.58 Å, where O had 2 H at 1.01 Å, and 2 H atoms have moved 0.7 Å away from the defect's site. At a charge of −1, it has 2 H at 1.76 Å, where O had 2 H at 1.01 Å (of which 1 H is now 3.38 Å away), and one H atom has moved 4.3 Å off its site.", "At a charge of −1, HSE06 leaves a force of 1.0 eV/Å, net of any in the perfect cell, on an atom, so that state might gain up to some tenths of an eV by relaxing.", "At a charge of +1 and −1 at least one starting structure didn't settle, or rearranged the whole cell, and is left out.", "HSE06 often makes so wide a gap too narrow, by a few tenths of an eV or, in the widest, by over 2 eV, so levels may lie further from one edge or both than is given, and one just inside the true gap may be missed.", "Another form of this crystal is 1 meV per atom lower, so this one may be unstable to a distortion that this supercell can't hold."], "on_the_method": {"known_error": "Twenty donors' levels were 0.13 eV from measured ones on average, but the eight deeper than 0.1 eV were 0.3 off and the worst 1.2."}}, "run_times": {"this_property": ["Our DFT code, r²SCAN single point (12 atoms, 80 k-points): 7 s on 4 vCPUs (Intel Xeon).", "Our DFT code, HSE06 single point with band energies (12 atoms, 48 k-points, bands at 1 k-point): 20 s on 16 vCPUs (Intel Xeon).", "Our DFT code, r²SCAN single point with band energies (12 atoms, 144 k-points, bands at 4 k-points): 13 s on 4 vCPUs (Intel Xeon).", "Our DFT code, r²SCAN DFPT Γ-point phonons, permittivity and Born charges with their ground state (12 atoms, 80 k-points, further k-points of its own for the field's response): 17 s on 16 vCPUs (AMD EPYC).", "pydefect, finite-size charge corrections, 14 runs: 2 to 3 s each on 4 vCPUs, summing to 32 s.", "Its runs, timed or not, include those on the perfect crystal, and the semilocal search for the defect's structures."]}}